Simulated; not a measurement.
{"formula": "NaNdTiO4", "space_group": "P4/nmm", "property": "point defect", "of": {"defect": "Zr on Nd's site"}, "method": {"name": "DD-RSH-CAM supercell at one k-point, with the atoms held where r²SCAN left them after a search in PBEsol, and corrected for its size", "program": "Our DFT code for the hybrid's energies, with VASP 6.6.1 for the search and the defect's orbitals, our DFT code for the band gap and the permittivities, and pydefect 0.10.1 for the correction", "known_error": "Seventeen donors' levels were 0.19 eV from measured ones on average, but the six deeper than 0.1 eV were 0.4 off and the worst 1.7. Those checks against measurement, and any on this hybrid's levels in the notes, took its energies from VASP, and weren't repeated with our DFT code's, which are used here."}, "notes": ["Charges from +1 to −1 were calculated, in a supercell of 112 atoms whose images lie 10.5 Å apart. There, at one mean-value k-point, away from Γ, VASP relaxed eleven defect structures with PBEsol, and then, with r²SCAN, the best at each charge that the defect held. A relaxation stops, often at its first step in the second functional, once it is predicted to gain under 4 meV more in the first or 8 meV in the second, and that gain is counted. One that runs out of steps may have up to 50 meV left. The size correction (after Kumagai and Oba) uses a static permittivity of 11 to 29 by axis.", "Only the nearest neighbours are listed, so longer bonds may be left out.", "The remaining notes are on the crystal's structure and ground state.", "Nd is calculated as trivalent, with its 4f electrons held in the core, so their moment and levels are left out. Its PAW file is pslibrary's, regenerated with an added f projector that was set by agreement with VASP.", "The gap in r²SCAN is usually too narrow, but the 4f levels that are left out, above all Pr's and Tb's, can really lie inside a wide gap, and make the real one narrower still."], "caution": "Some of these results are doubtful; see the notes after them.", "structure": {"origin_choice": 2, "cell": {"a": 3.722, "c": 13.024}, "sites": [["Na", "2c", 0.25, 0.25, 0.0825], ["Nd", "2c", 0.25, 0.25, 0.3912], ["Ti", "2c", 0.25, 0.25, 0.773], ["O", "2c", 0.25, 0.25, 0.5704], ["O", "2c", 0.25, 0.25, 0.9071], ["O", "4f", 0.75, 0.25, 0.2645]], "relaxed_in": "r²SCAN", "starting_structure": "a calculated one from the Materials Project"}, "values": {"host_band_gap_eV": 6.0, "stable_charges": [1, 0], "further_charges_may_be_stable": true, "transition_levels": [{"charges": "+1/0", "above_valence_band_eV": 5.43, "below_conduction_band_eV": 0.56}]}, "ground_state": {"method": "r²SCAN", "program": "our DFT code", "energy_above_hull_meV_per_atom": 0, "magnetic_order_without_4f_moments": "none"}, "notes_on_the_results": {"notes": ["The perfect crystal gains by a distortion that a defect or a carrier set off in another calculation, so it is probably unstable at 0 K, and these numbers are for the undistorted form.", "VASP then ran DD-RSH-CAM on two of the defect's structures and on the perfect cell, with the atoms held. Those are the states that were stable in r²SCAN or might become so, with any other spin that lay lowest in PBEsol but that neither of the two could hold, and the hybrid hasn't tested any other charge. The valence-band top is the perfect cell's highest level, moved by r²SCAN's step from its k-point to the true top, and the gap of 6.0 eV is DD-RSH-CAM's by our DFT code. The 4f electrons of Nd are held in the core, so any band edge, level or trapping that they would bring is left out. DD-RSH-CAM's share of exact exchange falls from 100% at short range to 24% at long range, which is the inverse of the crystal's electronic permittivity, and is half way between at 0.4 Å. Where a band edge is made of d levels whose shell isn't full, DD-RSH-CAM's gap can be far too wide: by 1 to 3 eV in the monoxides from MnO to NiO (Liu et al., 2020, J. Phys.: Condens. Matter 32, 015502). In our tests it is 0.7 eV too wide in TiO₂, whose shell is empty, and in LiCoO₂, whose cobalt has no moment, it is 6.5 eV where HSE06 gives 4.2. Our DFT code then ran each of VASP's DD-RSH-CAM supercells again, with its own PAW files, starting from VASP's spins, and sought no other spin. The hybrid's energies and forces, the potentials for its size corrections and the perfect cell's levels are all our DFT code's. VASP's runs give only the shapes and heights of the defect's orbitals, which decide whether a state counts, and the atoms' shares of the spin.", "As the Fermi level rises through the gap, the defect's charge goes from +1 to 0. (+1/0) lies 5.43 eV above the valence-band top and 0.56 eV below the conduction-band bottom. No negative state was found to be stable in the gap (but no starting structure put a second electron into the first one's distortion).", "Counting from the valence-band top, the study from r²SCAN's energies, in HSE06's gap of 4.3 eV, has (+1/0) at 3.97 eV. That puts (+1/0) 0.31 eV below HSE06's conduction-band bottom. That study's energy at a charge of 0 isn't plain r²SCAN's, whose self-interaction tends to spread a carrier. The trapped electron's energy is taken from its orbital, as calculated in the same structure without that carrier. Not all of that study's levels are settled. That study's figures are by VASP.", "At a charge of +1, it has 7 O at 2.03 to 2.35 Å, where Nd had 9 O at 2.33 to 2.68 Å (of which 2 O are now 3.21 Å away), and lies 0.3 Å off the site. At a charge of 0, with one unpaired electron and 73% of the atoms' spin on one Ti, it has 7 O at 2.05 to 2.31 Å, where Nd had 9 O at 2.33 to 2.68 Å (of which 2 O are now 3.23 Å away), and lies 0.3 Å off the site.", "At a charge of 0, DD-RSH-CAM leaves a force of 2.3 eV/Å, net of any in the perfect cell, on an atom, so that state might gain up to some tenths of an eV by relaxing. With self-interaction taken out, the study in r²SCAN traps an electron 0.31 eV from the conduction-band bottom, at a charge of 0. Methods can differ by half an eV or more on such a carrier, even on one structure.", "Where Zr has a partly filled d or f shell, its levels are less sure, since its structures and spins come from semilocal functionals, and a hybrid too can misplace such a shell. At a charge of −1 the extra electrons spread widely from each of the search's usual starting structures that settled in PBEsol, whose conduction band lies too low. So four distorted starting structures were relaxed again at a k-point where that band lies 0.55 eV higher. None gave a settled structure with those electrons localised in the gap. A DX centre isn't ruled out."]}, "run_times": {"this_property": ["Our DFT code, r²SCAN DFPT permittivity and Born charges with their ground state (14 atoms, 50 k-points, 144-point k-mesh for the field's response in a reduced basis, 288-point k-mesh for the sum of the electric susceptibility): 93 s on 16 vCPUs (AMD EPYC).", "Our DFT code, RPA@r²SCAN dielectric matrix at one q-point with its ground state (14 atoms, 9 k-points, 753 empty bands, 150 eV screening cutoff): 8 s on 16 vCPUs (AMD EPYC).", "Our DFT code, DD-RSH-CAM single point (14 atoms, 36 k-points): 15 s on 16 vCPUs (AMD EPYC).", "Our DFT code, DD-RSH-CAM's screened stand-in single point with band energies (14 atoms, 36 k-points, bands at 1 k-point): 30 s on 16 vCPUs (AMD EPYC).", "Our DFT code, r²SCAN single point (14 atoms, 50 k-points): 7 s on 4 vCPUs (AMD EPYC).", "Our DFT code, HSE06 single point with band energies (14 atoms, 36 k-points, bands at 1 k-point): 48 s on 16 vCPUs (AMD EPYC).", "Our DFT code, r²SCAN single point with band energies (14 atoms, 128 k-points, bands at 4 k-points): 8 s on 4 vCPUs (AMD EPYC).", "Our DFT code, r²SCAN DFPT Γ-point phonons, permittivity and Born charges with their ground state (14 atoms, 50 k-points, 144-point k-mesh for the field's response in a reduced basis, 288-point k-mesh for the sum of the electric susceptibility): 3.0 min on 16 vCPUs (AMD EPYC).", "pydefect, finite-size charge corrections, 19 runs: 2 to 5 s each on 4 vCPUs, summing to 67 s.", "Our DFT code, DD-RSH-CAM single point of a supercell, 3 runs (112 atoms, 1 k-point): from 8.1 min to 23 min (spin-polarised) on 4 vCPUs (Intel Xeon), summing to 41 min.", "Its runs, timed or not, include those on the perfect crystal, and the semilocal search for the defect's structures."]}}